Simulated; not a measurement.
{"formula": "RbCa(CO3)F", "space_group": "P-62m", "property": "piezoelectric response", "method": {"name": "r²SCAN, from the Berry phases and stresses of strained cells, the Born charges and the vibrations at Γ, at 0 K", "program": "dft", "known_error": "In our tests of r²SCAN on three crystals like wurtzite, d₃₃ was 2 to 20% from the measured one, and a soft crystal's coefficients, or those whose electrons' and atoms' parts largely cancel, can be much further off."}, "notes": ["The coefficients are the independent ones of one domain, in Voigt's notation, with x along a and y in the plane of a and b. e is for a held strain, and d for a free crystal. Both change sign in the inverted crystal.", "The remaining notes are on the crystal's structure and ground state.", "The gap in r²SCAN is typically 20 to 30% too narrow, by our tests."], "caution": "Some of these results are doubtful; see the notes after them.", "values": {"largest_longitudinal_e_C_per_m2": 0.07, "largest_longitudinal_d_pC_per_N": 1.1, "largest_shear_d_pC_per_N": 2.2, "size_of_hydrostatic_d_pC_per_N": 0.0, "largest_longitudinal_g_mV_m_per_N": 15.0, "largest_thickness_coupling_k2_percent": 0.1, "largest_shear_thickness_coupling_k2_percent": 0.2, "largest_clamped_film_e31f_C_per_m2": 0.09, "largest_harvesting_figure_GPa": 0.12, "e_C_per_m2": {"e11": -0.07}, "d_pC_per_N": {"d11": -1.1}, "elastic_constants_GPa": {"C11": 104, "C12": 44.8, "C13": 22.9, "C33": 109, "C44": 16.2}}, "structure": {"cell": {"a": 9.163, "c": 4.433}, "sites": [["Rb", "3f", 0.2812, 0, 0], ["Ca", "3g", 0.6125, 0, 0.5], ["C", "1b", 0, 0, 0.5], ["C", "2d", "1/3", "2/3", 0.5], ["O", "3g", 0.8599, 0, 0.5], ["O", "6k", 0.2054, 0.516, 0.5], ["F", "3f", 0.6157, 0, 0]], "relaxed_in": "r²SCAN", "starting_structure": "a measured one from the Crystallography Open Database"}, "ground_state": {"method": "r²SCAN", "program": "dft", "energy_above_hull_meV_per_atom": 0, "magnetic_order": "none"}, "notes_on_the_results": {"notes": ["The longitudinal e is largest in size along a, at −0.07 C/m². Of that, −0.14 comes from the electrons with the atoms held, and +0.07 from the atoms' shifts, to which the vibration at 273 cm⁻¹ (65% Ca and 29% O, by kinetic energy) gives +0.28.", "A plate's most nearly longitudinal thickness vibration has a coupling k² of up to 0.1%, with the plate's normal along a. Along it, the static permittivity with the cell held is 8.3, and the stiffness against stretching is 104 GPa. A shear thickness vibration's k² is up to 0.2%, with the normal along the lattice's [1 −1 0]. Its motion is along (x, y, z) = (0.50, 0.87, 0.00), with an e of 0.07 C/m² in size and a stiffness at zero field of 29.7 GPa. The static permittivity along that normal is 8.3.", "In a film that its substrate holds in the plane, the transverse coefficient e₃₁,f, which is the charge on its faces for a stretch in the plane, is up to 0.09 C/m² in size, with the film's normal along a. With that normal, e₃₁,f is +0.09 C/m² for a stretch along (x, y, z) = (0.00, 1.00, 0.00), against +0.01 for one across that. Of the +0.09, +0.21 comes from the electrons with the atoms held, and −0.12 from the atoms' shifts, to which the vibration at 273 cm⁻¹ (65% Ca and 29% O, by kinetic energy) gives −0.39. The harvesting figure e₃₁,f²/ε is up to 0.12 GPa, with the normal along a, where the film's relative permittivity is 8.3.", "In size, the largest longitudinal d is 1.1 pC/N, along a. The largest voltage coefficient g of a plate with electrodes on its faces, which is d over the free crystal's permittivity, both along its normal, is 15.0 mV m/N, along a. The largest shear coefficient of any cut is 2.2 pC/N in size, with the field along the lattice's [1 −1 0], and the shear in a plane that contains the field. The crystal isn't polar, so an equal pressure on all sides gives no polarisation.", "No total e here reaches 0.1 C/m², and two programs' values can differ by 0.02 C/m², so e and the figures that follow from it are rough."]}, "run_times": {"this_property": ["r²SCAN DFPT Γ-point phonons, permittivity and Born charges with their ground state (21 atoms, 45 k-points, further k-points of its own for the field's response): 40 s on 16 vCPUs (AMD EPYC).", "r²SCAN single point with Berry-phase polarisation, 5 runs (21 atoms, 54 k-points): 17 to 24 s each on 4 vCPUs (AMD EPYC), summing to 96 s.", "Together these used 17 vCPU-minutes."]}}